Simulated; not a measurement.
{"material": "amorphous Si₇₅Al₂₅ oxide", "nominal_atomic_percent": {"Al": 8.7, "O": 65.22, "Si": 26.09}, "how_its_cells_were_made": "The learned potential PET-MAD-S 1.6 cooled 6 melts of about 100 atoms (starting temperature 4000 to 4500 K) at 89 to 99 K/ps, with its pressure corrected to DFT's, to 45% of their starting temperature, and then to 300 K in a few ps. VASP, in r²SCAN+rVV10 without spin, then relaxed each glass's atoms and volume at 0 K. Springs kept the hot anions from pairing. So fast a quench leaves more disorder than a real glass has, and the composition may really crystallise or unmix.", "cell": "Number 5 of 6. One cell's values scatter about the glass's.", "atoms_in_the_cell": {"Al": 10, "O": 67, "Si": 26}, "structure": {"method": "A learned potential's quench, last relaxed in r²SCAN+rVV10 by our DFT code.", "cubic_cell_side_angstrom": 11.386, "positions_angstrom": {"Al": [[10.82, 10.03, 0.92], [9.33, 6.77, 3.95], [7.59, 4.64, 3.64], [6.79, 0.37, 6.06], [3.95, 0.37, 9.93], [7.76, 2.79, 1.01], [2.03, 10.08, 8.98], [0.41, 2.58, 5.95], [2.05, 9.91, 4.68], [6.63, 1.84, 8.92]], "O": [[10.3, 7.83, 9.36], [10.68, 5.46, 6.96], [6.51, 1.72, 0.47], [3.17, 11.38, 8.31], [1.33, 2.75, 4.56], [7.53, 0.95, 7.6], [7.66, 0.65, 9.92], [0.13, 8.47, 1.16], [10.27, 4.38, 1.52], [2.31, 5.7, 0.14], [7.6, 10.34, 5.56], [7.34, 9.37, 3.11], [1.03, 1.95, 9.04], [8.69, 5.59, 9.35], [8.17, 4.47, 7.11], [1.52, 6.79, 6.57], [0.04, 2.19, 2.42], [6.01, 5.03, 4.09], [1.58, 4.25, 2.29], [3.22, 8.72, 5.69], [6.23, 5.67, 8.47], [1.56, 4.11, 6.69], [3.62, 4.09, 4.75], [7.4, 10.52, 0.79], [7.8, 4.45, 0.56], [2.31, 8.57, 8.27], [8.1, 8.2, 10.15], [2.7, 1.31, 11.0], [6.84, 1.79, 5.07], [3.77, 6.03, 9.37], [2.67, 3.67, 10.02], [0.77, 11.2, 0.81], [9.67, 10.33, 2.18], [5.12, 0.17, 6.52], [9.51, 6.52, 0.24], [0.5, 1.07, 6.73], [9.96, 1.15, 8.6], [5.16, 1.18, 3.11], [4.67, 7.17, 7.09], [10.18, 3.11, 6.0], [4.11, 4.59, 7.25], [8.4, 5.9, 2.6], [7.32, 3.04, 2.81], [3.32, 2.18, 6.63], [10.87, 7.2, 3.45], [4.89, 1.59, 8.76], [3.43, 11.1, 1.63], [5.37, 11.11, 10.61], [2.74, 1.96, 2.54], [5.82, 8.52, 5.07], [8.86, 10.08, 8.42], [8.98, 5.11, 4.79], [9.95, 10.15, 10.79], [1.34, 9.18, 3.35], [1.03, 9.53, 6.09], [2.79, 10.34, 10.57], [0.48, 10.75, 8.83], [7.73, 0.57, 2.9], [7.19, 3.37, 9.26], [1.85, 6.85, 2.41], [0.46, 2.9, 11.37], [9.34, 2.08, 0.74], [4.03, 6.63, 4.56], [3.04, 11.27, 4.26], [8.37, 7.81, 4.91], [3.94, 5.25, 2.34], [1.21, 5.54, 8.94]], "Si": [[7.33, 9.01, 4.7], [7.55, 4.77, 8.58], [4.54, 7.74, 5.58], [2.42, 5.52, 1.77], [8.65, 0.26, 8.62], [3.17, 3.75, 6.26], [1.44, 2.8, 2.98], [6.71, 0.24, 11.28], [1.65, 2.49, 10.4], [0.65, 7.94, 2.59], [2.29, 11.21, 0.5], [8.11, 10.51, 2.26], [1.9, 8.37, 6.75], [9.38, 9.18, 9.69], [10.69, 2.84, 1.14], [2.47, 5.29, 9.98], [3.61, 0.66, 2.97], [0.15, 0.81, 8.27], [6.68, 1.62, 3.49], [4.7, 5.88, 8.05], [4.44, 5.23, 3.89], [9.0, 5.32, 1.16], [9.13, 6.93, 10.11], [4.1, 0.98, 7.38], [9.52, 4.53, 6.25], [0.87, 5.53, 7.35]]}}, "density": {"method": "The volume that VASP's r²SCAN+rVV10 gave after the learned potential's quench.", "known_error": "It was 4% from the measured density (root mean square) in 45 oxide glasses and dense films.", "g_per_cm3": 2.33}, "thermal_conductivity": {"method": "Calculated by the harmonic theory of Allen and Feldman, in r²SCAN+rVV10 without spin, by our plane-wave PAW DFT code. That relaxed the cell's atoms again at its volume, to 0.003 eV/Å, and found its force constants by perturbation theory, at 500 eV and Γ. They were interpolated to 4×4×4 wavevectors, with the long-ranged forces of the Born charges. A mode's diffusivity sums its couplings to the others by the heat flux, and we gave that sum's delta function a Gaussian's standard deviation of 1.5 meV, which is four spacings of the lower half of the modes. The modes have Bose–Einstein statistics, and the structure is frozen at every temperature. Anharmonicity, the long free paths of sound waves, any electrons' heat and a film's interfaces are left out.", "known_error": "It usually reads low, and it failed its check on films. For about 55 bulk oxide glasses at room temperature, it gave a median 0.8 of the measured value, and 0.65 to 1.1 for eight in ten. About a quarter of those were measured as diffusivities, which we multiplied by our own heat capacities. For 19 oxide and nitride films the median was 0.8 too, but that range was 0.5 to 1.6, and it predicted the changes between one laboratory's films no better than assuming none. In–Zn and In–Ga–Zn oxides read 0.45 to 0.75, and no oxide of Hf or Zr could be checked. Other temperatures are nearly unchecked, and the cold values can be much lower still, as Si₃N₄'s was at 100 K.", "at_300_k_w_per_m_k": 0.93, "along_x_y_and_z_at_300_k_w_per_m_k": [0.992, 0.904, 0.895], "by_temperature_w_per_m_k": {"100 K": 0.457, "150 K": 0.639, "200 K": 0.767, "250 K": 0.86, "300 K": 0.93, "400 K": 1.03, "500 K": 1.09, "600 K": 1.13}}, "dielectric_response": {"method": "Perturbation theory in r²SCAN+rVV10 by our DFT code, on a shifted 2×2×2 mesh, with the ions' part from the harmonic modes at Γ. One soft mode can dominate that part in a cell.", "known_error": "These weren't themselves checked against measurements. In 356 oxide cells both constants were a median 2% above those of a method in VASP, whose static constant erred by about 25% against measured oxides. That one was 1.6 to 1.8 times too high for five of nine films with much La or Zr, and only 0.4 to 0.6 of the four highest measured constants, those of Nb₂O₅, SrTa₂O₆, LaLuO₃ and a bismuth borate.", "electronic_dielectric_constant": 2.24, "static_dielectric_constant": 4.32, "mean_born_charges_e": {"Al": 2.64, "O": -1.62, "Si": 3.17}}, "run_times": ["r²SCAN+rVV10 relaxation, perturbation theory with a field and Allen–Feldman sums in our DFT code (103 atoms): 451 s on 16 vCPUs (AMD EPYC)."]}